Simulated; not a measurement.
{"formula": "Pr(HCO2)3", "space_group": "R3m", "property": "band gap under pressure", "method": {"name": "r²SCAN, from cells of slightly less and more volume with the shape and atoms relaxed, at 0 K", "program": "our DFT code", "known_error": "In our tests of r²SCAN on nine mostly stiff crystals without moments, the gap's dE/d ln V was on average 1.0 eV from the measured one and its dE/dP 7 meV per GPa, though a soft crystal's error per GPa can be many times that; none of those tests used our PAW files with 4f in the core."}, "notes": ["With 4f held in the core, the band edges are those of the other electrons, and the real crystal may have a 4f level between them.", "The remaining notes are on the crystal's structure and ground state.", "Pr is calculated as trivalent, with its 4f electrons held in the core, so their moment and levels are left out. Its PAW file is pslibrary's, regenerated with an added f projector that was set by agreement with VASP.", "Pr's filled 4f level can really lie above the anions' bands, and narrow the gap greatly.", "The gap in r²SCAN is usually too narrow, unless a real 4f level lies inside it."], "caution": "Some of these results are doubtful; see the notes after them.", "structure": {"cell": {"a": 10.645, "c": 4.115}, "sites": [["Pr", "3a", 0, 0, 0], ["H", "9b", 0.1613, 0.8387, 0.4599], ["C", "9b", 0.1803, 0.8197, 0.207], ["O", "9b", 0.1345, 0.8655, 0.9827], ["O", "9b", 0.2483, 0.7517, 0.1633]], "relaxed_in": "r²SCAN", "starting_structure": "a measured one from the Crystallography Open Database"}, "values": {"gap_slope_with_pressure_meV_per_GPa": -13.9, "gap_slope_with_log_volume_eV": 1.12, "least_direct_gap_slope_with_log_volume_eV": 0.97, "hydrostatic_bulk_modulus_GPa": 80.6}, "ground_state": {"method": "r²SCAN", "program": "our DFT code", "energy_above_hull_meV_per_atom": 120, "band_gap_eV": 4.77, "magnetic_order_without_4f_moments": "none"}, "notes_on_the_results": {"notes": ["With 2% less and more volume (steps of 0.02 in ln V), and the shape and atoms relaxed, the pressure changes by +1.70 and −1.53 GPa, which is a bulk modulus of 80.6 GPa. Each 1% of volume changes a by 0.30% and c by 0.40%.", "The r²SCAN gap changes by −25 meV when squeezed and by +20 meV when stretched, so dE/d ln V is 1.12 eV and dE/dP is −13.9 meV per GPa.", "The least direct gap changes by −21 meV when squeezed and by +18 meV when stretched, so its dE/d ln V is 0.97 eV and its dE/dP is −12.0 meV per GPa.", "A slope of under 1 eV in the volume is within the method's error, so even its sign is unsure."]}, "run_times": {"this_property": ["Our DFT code, r²SCAN relaxation in a fixed cell, 5 runs (13 atoms, 320 k-points): from 8 s (3 steps) to 13 s (5 steps) on 16 vCPUs (AMD EPYC), summing to 51 s.", "Our DFT code, r²SCAN single point with band energies, 3 runs (13 atoms, 112 k-points, bands at 46 k-points): 12 s each on 4 vCPUs (AMD EPYC), summing to 36 s.", "Together these used 16 vCPU-minutes."]}}